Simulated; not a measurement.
{"formula": "KLiPdF6", "space_group": "P312", "property": "spin–orbit splittings at the band edges", "method": {"name": "r²SCAN with spin–orbit coupling", "program": "dft", "known_error": "In our tests on 11 semiconductors with no atom heavier than tellurium, r²SCAN's split-off energies were typically 5% under the measured ones (in Carrier and Wei, arXiv:cond-mat/0403409), while its gaps are usually too narrow, and its spin splittings have had only one test against measurement (Sakano et al., arXiv:1205.3005)."}, "notes": ["The bands, and so the gap, were made self-consistent with spin–orbit coupling, with no atom moved.", "Coordinates of k are in the reciprocal axes of the conventional cell.", "The remaining notes are on the crystal's structure and ground state.", "In our tests on compounds of Rh, Ir, Pd, Pt or Au with oxygen or a halogen, the gap in r²SCAN was typically 30 to 50% narrower than HSE06's, which may itself be too wide."], "values": {"r²SCAN_gap_without_the_coupling_eV": 2.82, "r²SCAN_gap_with_the_coupling_eV": 2.76, "valence_top_at": "near k = (0.67, −0.33, 0.17)", "conduction_bottom_at": "near k = (0.67, −0.33, 0.17)", "valence_spin_splitting_meV": 65, "conduction_spin_splitting_meV": 6}, "structure": {"cell": {"a": 5.183, "c": 5.829}, "sites": [["K", "1a", 0, 0, 0], ["Li", "1d", "1/3", "2/3", 0.5], ["Pd", "1f", "2/3", "1/3", 0.5], ["F", "6l", 0.3709, 0.0174, 0.6845]], "relaxed_in": "r²SCAN", "starting_structure": "a calculated one from the Alexandria database"}, "ground_state": {"method": "r²SCAN", "program": "dft", "energy_above_hull_meV_per_atom": 15, "magnetic_order": "none"}, "notes_on_the_results": {"notes": ["Without the coupling, neither edge is a threefold level that lies clear of the other bands, so no split-off energy is given.", "Spins at the valence edge: the band's two branches lie 65 meV apart, with their spins along [0 0 1]. The edge is a valley away from the k-points at which time reversal makes them meet, so it has no linear coefficient. Of such points the band comes nearest to the edge at M, 12 meV lower, near which its branches part by 2αk, with α of 0.10 eV Å roughly along [0 1 0] and next to nothing across it.", "Spins at the conduction edge: the band's two branches lie 6.1 meV apart. The edge is a valley away from the k-points at which time reversal makes them meet, so it has no linear coefficient."]}, "run_times": {"this_property": ["r²SCAN+SOC single point with band energies (9 atoms, 81 k-points, with a search for the band edges over many further k-points): 6 s on 16 vCPUs (AMD EPYC)."]}}